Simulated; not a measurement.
{"formula": "AgTeO4", "space_group": "P-1", "property": "relaxed structure and formation energy", "method": {"name": "r²SCAN", "program": "our DFT code", "known_error": "On oxides and halides in our tests, it missed measured formation enthalpies by 0.07 eV per atom and volumes by 1% on average. Its competing phases and elements may have used any of our builds. Put on one zero, their energies agreed within 0.13 meV per atom in nine of ten, but about one magnetic run in fifty ended in another state."}, "notes": ["A learned potential took the relaxation's first steps, and DFT finished it. No distortion of lower symmetry was looked for, except any that an order of spins or orbitals brings, so the crystal may be unstable against one.", "The values with spin–orbit coupling rest on a further run, with no atom moved and the spins started along c. All the others leave it out. In our tests on six compounds, our DFT code and VASP differed by 0.01 eV per atom on average in the coupling's effect on the formation energy.", "The hull is built from a list of measured and predicted phases of these elements, in the same method. Most of those were relaxed by a learned potential and then loosely by DFT, which in a few left the potential's cell as it was.", "In our tests the cohesive energies of 22 transition metals missed by 0.4 eV per atom on average, and a compound carries its elements' errors in proportion.", "A label such as Te1 counts that element's sites, in the structure's order.", "The formation energy is relative to fcc Ag, trigonal Te and O₂ molecules.", "r²SCAN can choose the wrong magnetic order, or give one to a crystal that really has none."], "caution": "Some of these results are doubtful; see the notes after them.", "structure": {"cell": {"a": 5.005, "b": 5.379, "c": 6.184, "alpha": 94.58, "beta": 107.43, "gamma": 90.34}, "sites": [["Ag", "2i", 0.2034, 0.7443, 0.4882], ["Te", "1a", 0, 0, 0], ["Te", "1e", 0.5, 0.5, 0], ["O", "2i", 0.0179, 0.045, 0.3102], ["O", "2i", 0.2154, 0.7048, 0.0906], ["O", "2i", 0.2832, 0.4485, 0.6929], ["O", "2i", 0.3468, 0.2023, 0.0831]], "relaxed_in": "r²SCAN", "before_relaxation": {"source": "a calculated one from the Alexandria database", "space_group": "C2/c", "cell": {"a": 11.928, "b": 5.055, "c": 5.554, "beta": 95.12}, "sites": [["Ag", "4e", 0, 0.2051, 0.25], ["Te", "4c", 0.25, 0.25, 0], ["O", "8f", 0.0961, 0.1355, 0.9576], ["O", "8f", 0.2011, 0.4426, 0.2838]]}}, "values": {"formation_energy_eV_per_atom": -0.652, "energy_above_hull_meV_per_atom": 72, "cohesive_energy_eV_per_atom": 3.4, "band_gap_eV": 0.44, "gap_is_direct": false, "least_direct_gap_eV": 0.61, "density_g_per_cm3": 6.28, "volume_Å3_per_atom": 13.19, "magnetic_order": "antiferromagnetic", "kind_of_order_is_decided_in_this_method": true, "net_moment_μB_per_formula_unit": 0.0, "formation_energy_with_spin_orbit_eV_per_atom": -0.641, "band_gap_with_spin_orbit_eV": 0.42, "dimensions_of_bonding": 3, "is_polar": false, "nearest_neighbours_Å": {"Te–O": 1.88, "Ag–O": 2.08}, "neighbours": {"Ag": "6 O (3 at 2.08 to 2.16, 2 at 2.47 to 2.53 and 1 at 2.91 Å) [1 more O at 3.24 Å]", "Te1 and Te2": "6 O at 1.88 to 1.99 Å [TeO₆ octahedron, angles 84 to 96°]", "O1": "1 Te at 1.89 Å and 2 Ag at 2.09 and 2.16 Å", "O2": "2 Te at 1.95 and 1.99 Å (139° apart) and 1 Ag at 2.47 Å", "O3": "1 Te at 1.88 Å and 2 Ag at 2.08 and 2.53 Å", "O4": "2 Te at 1.94 and 1.95 Å (140° apart) and 1 Ag at 2.91 Å"}, "shortest_distances_of_other_pairs_Å": {"Ag–Ag": 3.35}, "lowest_mixture_of_other_formulas": [{"formula": "Ag2Te2O7", "space_group": "Imma", "share_of_atoms": 0.917, "formation_energy_eV_per_atom": -0.772, "structure_is_from": "the Materials Project"}, {"formula": "O2", "space_group": "C2/m", "share_of_atoms": 0.083, "formation_energy_eV_per_atom": -0.028, "structure_is_from": "the Materials Project"}], "energy_above_that_mixture_meV_per_atom": 58}, "notes_on_the_results": {"notes": ["The crystal's relaxation began in space group C2/c with 12 atoms in the primitive cell, and didn't keep that symmetry.", "Through its 6 O, Ag shares edges with 2 Ag and 2 Te, and corners with 4 Te. Through its 6 O, each Te shares edges with 2 Ag, and corners with 4 Ag and 4 Te (Te–O–Te 139 to 140°).", "The crystal lies 72 meV per atom above another structure of this formula, one built by analogy with a form of AgNpO₄, in space group P2_1/c. That structure has a formation energy of −0.724 eV per atom and 11.9 Å³ per atom, and is listed with 12 atoms in its primitive cell. On its own mesh of k-points, that structure's gap is 0.2 eV in r²SCAN (a full calculation may find another magnetic order, and a gap that differs by about 1 eV).", "The band gap is indirect, from the zone-boundary point k = (0.5, 0.5, −0.5) to the zone-boundary point k = (0, 0.5, −0.5). The least direct gap lies at the zone-boundary point k = (0.5, 0.5, −0.5). Here k is in the reciprocal axes of the conventional cell.", "In r²SCAN, a gap as narrow as this crystal's is often half the real one, or less."]}, "run_times": {"relaxation_and_ground_state": ["The learned potential PET-MAD, first guess at the structure, which DFT may not use (12 atoms): 23 s on 4 vCPUs (AMD EPYC).", "Our DFT code, r²SCAN single point, 6 runs (12 atoms): from 15 s (216 k-points, light settings) to 27 s (240 k-points, light settings) on 4 vCPUs (Intel Xeon), summing to 1.9 min.", "Our DFT code, r²SCAN single point, 19 runs: from 8 s (12 atoms, 192 k-points, spin-polarised, light settings) to 99 s (24 atoms, 144 k-points, spin-polarised) on 16 vCPUs, summing to 7.3 min.", "Our DFT code, r²SCAN relaxation, 5 runs: from 12 s (12 atoms, 240 k-points, 7 steps) to 85 s (24 atoms, 60 k-points, spin-polarised, 8 steps) on 16 vCPUs (Intel Xeon), summing to 3.4 min.", "Our DFT code, r²SCAN single point with band energies, 4 runs (12 atoms, spin-polarised): from 18 s (80 k-points, bands at 14 k-points) to 2.1 min (240 k-points, bands at 411 k-points) on 16 vCPUs, summing to 3.3 min.", "Our DFT code, r²SCAN+SOC single point with band energies (12 atoms, 80 k-points, bands at 14 k-points): 55 s on 16 vCPUs (Intel Xeon).", "Together these used 4.1 vCPU-hours."]}}